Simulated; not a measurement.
{"series": "CHNCH* → HCN* + CH*, on the clean faces of conductors", "what_changes": "the face", "about": "These values are gathered from the members' own records, and the series may have further members that aren't given here. A pair of members is compared in the methods that have both. The methods disagree on it if two put it in opposite orders, each by more than any stated margin, and it's otherwise too close to tell if one is within that margin. Signs are counted likewise. A percentage is null where the mean size is within the margin. Agreement between methods doesn't show that they're right.", "quantities": [{"quantity": "the reaction's energy, in eV", "methods_and_checks": ["Plane-wave PAW DFT. rev-vdW-DF2 made the structures and vibrations, from starts that learned potentials proposed, and r²SCAN+rVV10, optB88-vdW and RPBE are single points on those structures. optB88-vdW is close kin to rev-vdW-DF2, so their agreement shows little, and RPBE has no dispersion, so it binds large fragments too weakly. A star marks what is adsorbed. Each fragment is alone in its cell on a clean face, where a film that grows is crowded and rough. Energies are electronic, with no zero-point energy unless they say so. Against 9 binding energies of H, O and small molecules on Ru, Rh and Ir, derived from measurements, the mean absolute error was 0.33 eV (29% of the mean size) in rev-vdW-DF2, 0.49 (43%) in r²SCAN+rVV10, 0.33 (29%) in optB88-vdW and 0.29 (25%) in RPBE. In rev-vdW-DF2, all of them were too strong. RPBE's error is mostly that of NH₃ and two alkanes, which it binds too weakly or not at all. In rev-vdW-DF2, 7 differences between them of over 0.2 eV (0.61 on average) were 25% off, and 100% had the right sign. So rev-vdW-DF2 missed our pass mark (0.2 eV and 25%, with differences under 50% off and 85% right in sign). Trends between faces are barely tested. No measured case had a halogen, a precursor or a large ligand, or was on Mo or a compound."], "members": [{"member": "CoAl(110)", "rev-vdW-DF2": -1.31, "r²SCAN+rVV10": -1.57, "optB88-vdW": -1.25, "RPBE": -1.33}, {"member": "CoSi₂(111)", "rev-vdW-DF2": 0.36, "r²SCAN+rVV10": 0.17, "optB88-vdW": 0.43, "RPBE": 0.55}, {"member": "IrAl(110)", "rev-vdW-DF2": 0.44, "r²SCAN+rVV10": 0.26, "optB88-vdW": 0.58, "RPBE": 0.64}, {"member": "tetragonal MoSi₂(112)", "note": "CHNCH* moves distant atoms of the slab by up to 0.46 Å, so its energy may include a change of the face itself. CH* moves distant atoms of the slab by up to 0.46 Å, so its energy may include a change of the face itself. HCN* moves distant atoms of the slab by up to 0.58 Å, so its energy may include a change of the face itself.", "rev-vdW-DF2": -0.93, "r²SCAN+rVV10": -1.0, "optB88-vdW": -0.97, "RPBE": -0.87}], "agreement": {"margin": 0.05, "all methods but RPBE": {"on_each_member's_sign": {"agree": 4, "disagree": 0}, "on_each_pair's_order": {"agree": 6, "disagree": 0}}, "all methods": {"on_each_member's_sign": {"agree": 4, "disagree": 0}, "on_each_pair's_order": {"agree": 6, "disagree": 0}}, "r²SCAN+rVV10 against rev-vdW-DF2": {"on_each_member's_sign": {"agree": 4, "disagree": 0}, "on_each_pair's_order": {"agree": 6, "disagree": 0}, "mean_difference": -0.175, "mean_absolute_difference_as_percent_of_the_mean_size": 23.0, "mean_absolute_difference_in_changes_between_members_as_percent_of_their_mean_size": 8.9}, "optB88-vdW against rev-vdW-DF2": {"on_each_member's_sign": {"agree": 4, "disagree": 0}, "on_each_pair's_order": {"agree": 6, "disagree": 0}, "mean_difference": 0.0575, "mean_absolute_difference_as_percent_of_the_mean_size": 10.2, "mean_absolute_difference_in_changes_between_members_as_percent_of_their_mean_size": 8.4}, "RPBE against rev-vdW-DF2": {"on_each_member's_sign": {"agree": 4, "disagree": 0}, "on_each_pair's_order": {"agree": 6, "disagree": 0}, "mean_difference": 0.108, "mean_absolute_difference_as_percent_of_the_mean_size": 15.5, "mean_absolute_difference_in_changes_between_members_as_percent_of_their_mean_size": 12.1}}}, {"quantity": "the barrier, as the rise from the reactants to the highest of them, the top and the products, in eV", "methods_and_checks": ["Plane-wave PAW DFT. rev-vdW-DF2 made the structures and vibrations, from starts that learned potentials proposed, and r²SCAN+rVV10, optB88-vdW and RPBE are single points on those structures. optB88-vdW is close kin to rev-vdW-DF2, so their agreement shows little, and RPBE has no dispersion, so it binds large fragments too weakly. A star marks what is adsorbed. Each fragment is alone in its cell on a clean face, where a film that grows is crowded and rough. Energies are electronic, with no zero-point energy unless they say so. Against 15 barriers of small molecules on Ru, Rh, Ir and NiAl, derived from measurements (three are those of functionals that match molecular beams, one of them RPBE), the mean absolute error was 0.41 eV (46% of the mean size) in rev-vdW-DF2, 0.50 (55%) in r²SCAN+rVV10, 0.35 (39%) in optB88-vdW and 0.16 (18%) in RPBE. On average rev-vdW-DF2 put the 7 from the gas 0.56 eV (77%) too low, the 5 splittings on the surface 0.29 eV (31%) too low and the 3 recombinations 0.28 eV (22%) too high. In rev-vdW-DF2, 29 differences between them of over 0.2 eV (0.87 on average) were 58% off, and 86% had the right sign. So rev-vdW-DF2 missed our pass mark (0.2 eV and 25%, with differences under 50% off and 85% right in sign). RPBE met it. Trends between faces are barely tested. No measured case had a halogen, a precursor or a large ligand, or was on Mo or a silicide."], "members": [{"member": "CoAl(110)", "note": "The top has a moment, but r²SCAN+rVV10 would make the whole slab a magnet. So that method ran without spin, and its energy includes rev-vdW-DF2's change with spin, of -0.01 eV.", "rev-vdW-DF2": 0.5, "r²SCAN+rVV10": 0.46, "optB88-vdW": 0.56, "RPBE": 0.4}, {"member": "CoSi₂(111)", "rev-vdW-DF2": 1.04, "r²SCAN+rVV10": 1.06, "optB88-vdW": 1.08, "RPBE": 1.17}, {"member": "IrAl(110)", "rev-vdW-DF2": 1.46, "r²SCAN+rVV10": 1.49, "optB88-vdW": 1.48, "RPBE": 1.55}, {"member": "tetragonal MoSi₂(112)", "note": "CHNCH* moves distant atoms of the slab by up to 0.46 Å, so its energy may include a change of the face itself. CH* moves distant atoms of the slab by up to 0.46 Å, so its energy may include a change of the face itself. HCN* moves distant atoms of the slab by up to 0.58 Å, so its energy may include a change of the face itself.", "rev-vdW-DF2": 1.17, "r²SCAN+rVV10": 1.19, "optB88-vdW": 1.15, "RPBE": 1.19}], "agreement": {"margin": 0.05, "all methods but RPBE": {"on_each_member's_sign": {"agree": 4, "disagree": 0}, "on_each_pair's_order": {"agree": 6, "disagree": 0}}, "all methods": {"on_each_member's_sign": {"agree": 4, "disagree": 0}, "on_each_pair's_order": {"agree": 5, "disagree": 0, "too_close_to_tell": 1}}, "r²SCAN+rVV10 against rev-vdW-DF2": {"on_each_member's_sign": {"agree": 4, "disagree": 0}, "on_each_pair's_order": {"agree": 6, "disagree": 0}, "mean_difference": 0.0075, "mean_absolute_difference_as_percent_of_the_mean_size": 2.6, "mean_absolute_difference_in_changes_between_members_as_percent_of_their_mean_size": 7.0}, "optB88-vdW against rev-vdW-DF2": {"on_each_member's_sign": {"agree": 4, "disagree": 0}, "on_each_pair's_order": {"agree": 6, "disagree": 0}, "mean_difference": 0.025, "mean_absolute_difference_as_percent_of_the_mean_size": 3.4, "mean_absolute_difference_in_changes_between_members_as_percent_of_their_mean_size": 8.6}, "RPBE against rev-vdW-DF2": {"on_each_member's_sign": {"agree": 4, "disagree": 0}, "on_each_pair's_order": {"agree": 5, "disagree": 0, "too_close_to_tell": 1}, "mean_difference": 0.035, "mean_absolute_difference_as_percent_of_the_mean_size": 8.2, "mean_absolute_difference_in_changes_between_members_as_percent_of_their_mean_size": 25.2}}}]}